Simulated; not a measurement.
{"formula": "Na5Pr4Si4O16F", "space_group": "I-4", "property": "point defect", "of": {"defect": "Cl on O's site", "site": ["O", "8g", 0.1052, 0.3825, 0.0333]}, "method": {"name": "DD-RSH-CAM supercell at one k-point, with the atoms held where r²SCAN left them after a search in PBEsol, and corrected for its size", "program": "VASP 6.6.1, with our DFT code for the band gap and the permittivities, and pydefect 0.10.1 for the correction", "known_error": "Seventeen donors' levels were 0.19 eV from measured ones on average, but the six deeper than 0.1 eV were 0.4 off and the worst 1.7."}, "notes": ["Only the nearest neighbours are listed, so longer bonds may be left out.", "In our tests on nine oxides of Zn, Cd or main-group metals, DD-RSH-CAM's gap was always wider than the measured one, by 0.7 eV on average. So this gap may be too wide, and levels may lie nearer one edge or both than is given.", "The remaining notes are on the crystal's structure and ground state.", "Pr is calculated as trivalent, with its 4f electrons held in the core, so their moment and levels are left out. Its PAW file is pslibrary's, regenerated with an added f projector that was set by agreement with VASP.", "Pr's filled 4f level can really lie above the anions' bands, and narrow the gap greatly.", "The gap in r²SCAN is usually too narrow, unless a real 4f level lies inside it."], "caution": "Some of these results are doubtful; see the notes after them.", "values": {"host_band_gap_eV": 8.34, "stable_charges": [1, -1], "transition_levels": [{"charges": "+1/-1", "above_valence_band_eV": 6.69, "below_conduction_band_eV": 1.65}]}, "structure": {"cell": {"a": 12.019, "c": 5.495}, "sites": [["Na", "2a", 0, 0, 0], ["Na", "8g", 0.0885, 0.3947, 0.4839], ["Pr", "8g", 0.1177, 0.8155, 0.48], ["Si", "8g", 0.1008, 0.2478, 0.991], ["O", "8g", 0.0371, 0.2183, 0.7378], ["O", "8g", 0.0452, 0.1832, 0.22], ["O", "8g", 0.1052, 0.3825, 0.0333], ["O", "8g", 0.2018, 0.7715, 0.0493], ["F", "2b", 0, 0, 0.5]], "relaxed_in": "r²SCAN", "starting_structure": "a calculated one from the Materials Project"}, "ground_state": {"method": "r²SCAN", "program": "our DFT code", "energy_above_hull_meV_per_atom": 0, "magnetic_order_without_4f_moments": "none"}, "notes_on_the_results": {"notes": ["Charges from +1 to −1 were calculated, in a supercell of 90 atoms whose images lie 11.8 Å apart. There, at one mean-value k-point, away from Γ, VASP relaxed twelve defect structures with PBEsol, and then, with r²SCAN, the best at each charge that the defect held. A relaxation stops, often at its first step in the second functional, once it is predicted to gain under 4 meV more in the first or 8 meV in the second, and that gain is counted. One that runs out of steps may have up to 50 meV left. The size correction (after Kumagai and Oba) uses a static permittivity of 10.5 to 16.8 by axis. Of three sites it is on the one that is lowest at a charge of +1, by 0.33 and 0.83 eV in PBEsol. Its other charges were started only there, and on another site its levels may differ. Of the four sites that O has, only three were calculated.", "VASP then ran DD-RSH-CAM on three of the defect's structures and on the perfect cell, with the atoms held. Those are the states that were stable in r²SCAN or might become so, and the hybrid hasn't tested any other charge. The valence-band top is the perfect cell's highest level, moved by r²SCAN's step from its k-point to the true top, and the gap of 8.3 eV is DD-RSH-CAM's by our DFT code. The 4f electrons of Pr are held in the core, so any band edge, level or trapping that they would bring is left out. DD-RSH-CAM's share of exact exchange falls from 100% at short range to 33% at long range, which is the inverse of the crystal's electronic permittivity, and is half way between at 0.4 Å.", "As the Fermi level rises through the gap, the defect's charge goes from +1 to −1. (+1/−1) lies 6.69 eV above the valence-band top and 1.65 eV below the conduction-band bottom. It takes more than one electron at once (negative U), and there the charge 0 lies 0.21 eV higher.", "Counting from the valence-band top, the study from r²SCAN's energies, in HSE06's gap of 6.2 eV, has (+1/−1) at 5.01 eV. That puts (+1/−1) 1.23 eV below HSE06's conduction-band bottom.", "At a charge of +1, it has 1 Si at 2.20 Å, 4 Na at 2.60 to 3.17 Å and 1 Pr at 2.93 Å, where O had 1 Si at 1.64 Å, 4 Na at 2.48 to 3.03 Å and 1 Pr at 2.53 Å, and lies 0.4 Å off the site. At a charge of −1, it has 4 Na at 2.40 to 2.82 Å and 1 Pr at 2.79 Å, where O had 1 Si at 1.64 Å, 3 Na at 2.48 to 2.56 Å and 1 Pr at 2.53 Å (of which 1 Si is now 3.23 Å away), and lies 0.8 Å off the site, and one Si atom has moved 0.9 Å away from the defect's site.", "At a charge of −1, DD-RSH-CAM leaves a force of 0.9 eV/Å, net of any in the perfect cell, on an atom, so that state might gain up to some tenths of an eV by relaxing."]}, "run_times": {"this_property": ["Our DFT code, r²SCAN DFPT permittivity and Born charges with their ground state (30 atoms, 24 k-points): 2.5 min on 16 vCPUs (Intel Xeon).", "Our DFT code, RPA@r²SCAN dielectric matrix at one q-point with its ground state (30 atoms, 3 k-points, 1,656 empty bands, 150 eV screening cutoff): 2.0 min on 16 vCPUs (Intel Xeon).", "Our DFT code, DD-RSH-CAM single point (30 atoms, 24 k-points): 2.2 min on 16 vCPUs (Intel Xeon).", "Our DFT code, DD-RSH-CAM's screened stand-in single point with band energies (30 atoms, 24 k-points, bands at 1 k-point): 2.9 min on 16 vCPUs (Intel Xeon).", "Our DFT code, r²SCAN single point (30 atoms, 24 k-points): 25 s on 4 vCPUs (Intel Xeon).", "Our DFT code, HSE06 single point with band energies (30 atoms, 24 k-points, bands at 1 k-point): 79 s on 16 vCPUs (AMD EPYC).", "Our DFT code, r²SCAN single point with band energies (30 atoms, 81 k-points, bands at 4 k-points): 14 s on 16 vCPUs (Intel Xeon).", "Our DFT code, r²SCAN DFPT Γ-point phonons, permittivity and Born charges with their ground state (30 atoms, 24 k-points): 25 min on 16 vCPUs (Intel Xeon).", "pydefect, finite-size charge corrections, 13 runs: 1 to 4 s each on 4 vCPUs (AMD EPYC), summing to 30 s.", "Its runs, timed or not, include those on the perfect crystal, and the semilocal search for the defect's structures."]}}